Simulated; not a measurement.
{"formula": "In4(P2S6)3", "space_group": "P2_1/c", "property": "relaxed structure and ground state", "method": {"name": "r²SCAN+D3", "program": "dft", "in_general": "The crystal is relaxed with density functional theory in a plane-wave PAW code, using r²SCAN+D3, with spin. That is r²SCAN, a meta-GGA functional, with the D3(BJ) correction for dispersion forces. DFT starts from a learned potential's guess (PET-MAD or PET-OMat) where that lies near the starting structure, and from the starting structure too where the guess goes far. A few collinear magnetic orders are tried wherever a moment survives, and the relaxation keeps the starting symmetry unless such an order lowers it. All this is at 0 K, for perfectly ordered crystals, without zero-point energy, spin–orbit coupling or a Hubbard U. D3 adds an attraction between pairs of atoms, whose strength goes by their elements and their numbers of neighbours. It is used with Becke–Johnson damping and without its three-body term. D4 has one, but its pair terms differ too, since they depend on charges and have other fitted numbers. In the binding between layers, chains or molecules, that difference outweighed the triples in about half of 38 crystals that we compared. For some elements the pairs' strength can change abruptly with the number of neighbours, which put steps of up to 75 meV per atom in the energies of their measured crystals as we scaled the cells. Such steps turned up with Cr, Mn, Fe, Co, Ni, Ge, Mo, Tc, Ru, Pd, In, Sn, W, Re, Tl and Pb, though seldom with some of them."}, "notes": ["The dispersion term of r²SCAN+D3 can change abruptly with an atom's number of neighbours. As we scaled measured crystals' cells, this put steps of up to 5 meV per atom in the energies of some with In. We didn't check this crystal or its elements' references for such a step. One could make its cell and energy wrong.", "Its formula, as written here, counts as 2 formula units."], "values": {"volume_Å3_per_atom": 22.4, "density_g_per_cm3": 3.24, "formation_energy_eV_per_atom": -0.498, "band_gap_eV": 1.97, "least_direct_gap_eV": 2.04, "magnetic_order": "none"}, "structure": {"cell": {"a": 6.845, "b": 10.528, "c": 18.235, "beta": 107.37}, "sites": [["In", "4e", 0.0005, 0.1498, 0.3242], ["In", "4e", 0.002, 0.1791, 0.0108], ["P", "4e", 0.1691, 0.0085, 0.8533], ["P", "4e", 0.1712, 0.5129, 0.6861], ["P", "4e", 0.1705, 0.0035, 0.516], ["S", "4e", 0.2462, 0.5056, 0.5841], ["S", "4e", 0.2468, 0.5108, 0.9184], ["S", "4e", 0.2466, 0.1738, 0.9158], ["S", "4e", 0.2537, 0.0182, 0.7572], ["S", "4e", 0.2518, 0.6579, 0.0817], ["S", "4e", 0.2589, 0.6522, 0.4137], ["S", "4e", 0.2584, 0.6734, 0.7458], ["S", "4e", 0.2604, 0.1486, 0.2449], ["S", "4e", 0.2609, 0.1554, 0.585]], "relaxed_in": "r²SCAN+D3", "starting_structure": "a measured one from the Crystallography Open Database", "before_relaxation": {"space_group": "P2_1/c", "cell": {"a": 6.842, "b": 10.528, "c": 18.266, "beta": 107.67}, "sites": [["In", "4e", 0.0017, 0.1505, 0.3237], ["In", "4e", 0.0024, 0.1801, 0.012], ["P", "4e", 0.1702, 0.008, 0.8538], ["P", "4e", 0.1697, 0.5129, 0.6851], ["P", "4e", 0.1706, 0.0023, 0.5161], ["S", "4e", 0.2454, 0.5045, 0.5837], ["S", "4e", 0.2462, 0.5104, 0.918], ["S", "4e", 0.2476, 0.1735, 0.9162], ["S", "4e", 0.2523, 0.0173, 0.7567], ["S", "4e", 0.2518, 0.6574, 0.0814], ["S", "4e", 0.259, 0.6532, 0.4138], ["S", "4e", 0.2588, 0.674, 0.7457], ["S", "4e", 0.261, 0.149, 0.2445], ["S", "4e", 0.2622, 0.155, 0.5847]]}}, "measured": ["Measured at an unlisted temperature: a = 6.842 Å, b = 10.528 Å, c = 18.266 Å and β = 107.67° (Diehl and Carpentier, Acta Crystallographica B 34, 1097, 1978; COD 2106499). The relaxed volume is the same. In the measured cell, the relaxed fractional coordinates put every atom within 0.03 Å of its measured place."], "notes_on_the_results": {"notes": ["Relaxed In₄(P₂S₆)₃ (its formula unit is taken as In₂P₃S₉): space group P2_1/c, 56 atoms in the primitive cell, 22.40 Å³ per atom, 3.24 g/cm³", "Neighbours: In1 and In2 have 6 S at 2.56 to 2.78 Å [InS₆ octahedron, angles 80 to 106°]. P1, P2 and P3 have 3 S at 2.00 to 2.07 Å and 1 P at 2.22 to 2.23 Å. S1, S3 and S5 have 1 P at 2.06 to 2.07 Å and 2 In at 2.65 to 2.78 Å. S2, S4, S6, S7, S8 and S9 have 1 P at 2.00 to 2.02 Å and 1 In at 2.56 to 2.63 Å (P–S–In 98 to 107°). The shortest In–In distance is 3.79 Å.", "The strongest bonds, judged by their lengths, form layers, and the shortest contact between those is S–S at 3.72 Å.", "Formation energy: −0.498 eV per atom, from fcc In (space group Fm-3m, not its usual form), black P (space group Cmce; measured enthalpies usually start from red P or else from white P, which lies higher) and orthorhombic S₈ (space group Fddd).", "Magnetism: no moments survive from a start with parallel spins.", "Band gap (r²SCAN+D3): 1.97 eV, indirect, from the zone-boundary point k = (0.5, 0, 0) to Γ. The least direct gap is 2.04 eV, at Γ. Here k is in the reciprocal axes of the conventional cell."]}, "run_times": {"this_calculation": ["The learned potential PET-MAD, first guess at the structure, which DFT may not use (56 atoms): 12 s on 4 vCPUs (Intel Xeon).", "r²SCAN+D3 single point (56 atoms, 12 k-points, spin-polarised): 19 s on 16 vCPUs (AMD EPYC).", "r²SCAN+D3 relaxation, 2 runs (56 atoms): 44 s (36 k-points, 2 steps) and 50 s (12 k-points, 8 steps) on 16 vCPUs.", "r²SCAN+D3 single point with band energies, 2 runs (56 atoms, 12 k-points): 33 s (bands at 21 k-points) and 61 s (bands at 28 k-points) on 16 vCPUs (Intel Xeon).", "s-dftd3, D3 dispersion energies at several volumes (56 atoms): 1 s on 4 vCPUs (Intel Xeon).", "Together these used 56 vCPU-minutes."]}}